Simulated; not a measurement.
{"material": "amorphous SiO₂/largely crystalline HfO₂ with an oxide layer of 75% Tc and 25% Be", "family": "dipole layers between amorphous silica and largely crystalline hafnia", "design": {"dopant": "Be", "codopant": "Tc", "share": 75}, "added_cations_1e14_per_cm2": {"Be": 1.81, "Tc": 5.44}, "method": "Learned potentials made this structure. NEP89 quenched the two films, and PET-MAD relaxed them, and then, with every mass set to 25 u, melted the middle of the stack at 5000 K, held it at 3200 K for 4.5 ps, cooled it to 1400 K in 9 ps and then to 100 K, and relaxed it. r²SCAN at 500 eV (PAW, Γ point, dipole correction) then relaxed it for up to 12 steps, towards 0.12 eV/Å. Atoms tagged 0 stayed where the potentials put them, and those tagged 2 moved as one body. The undoped stacks' and crystalline oxides' values were calculated beforehand in the DFT code, with the same PAW files. A threshold shift is the vacuum step of a blank, which is the same stack with a layer of HfO₂, less this stack's. In trials with Tc alone, no chain of bonds joined the silica to the hafnia in 8 of 11 cells. The shift of such a cell is that of two separate faces with the oxide between them, and not of a bonded gate stack.", "check_against_measurements": "This method missed its check: for six elements, differences between mean shifts were 0.32 V off, where 0.25 was allowed and predicting no change gives 0.44. That supports a large change's direction, and not its size. The other quantities are unchecked. No measured shift was compared for Be. No measured shift was compared for Tc.", "limits": "There is no silicon channel, gate metal or fixed charge, and the layer was put at the interface by hand. The potentials have no explicit long-range electrostatics. PET-MAD's energies favour large dipoles more than r²SCAN's do, so it probably exaggerates differences between layers. The slab's free faces can set its gap. The melt's height is fixed by an assumed volume for each oxide, which the added thickness mostly repeats.", "note": "This is one small glass. Its step scatters from glass to glass by 0.6 to 1.2 V, depending on the layer, so only the mean of many is a prediction. A state's shares are as the DFT code divides it among the atoms, and another division would give other shares.", "zero_of_the_shifts": "The blank only adds HfO₂ to HfO₂, which should shift nothing, yet its vacuum step lies 0.26 ± 0.05 V from that of the stack with no layer, for an unknown cause. So the zero of these shifts is unsure by about that much, and those from the blank were mostly more negative than the measured ones.", "left_out_of_the_mean_because": "the gap was under 0.2 eV", "r2SCAN": {"vacuum_step_hafnia_less_silica_eV": -0.377, "slab_gap_eV": 0.053, "highest_filled_state_shares": {"O": 0.37, "Si": 0.0, "Hf": 0.04, "Tc": 0.59, "Be": 0.0}, "lowest_empty_state_shares": {"O": 0.47, "Si": 0.01, "Hf": 0.02, "Tc": 0.5, "Be": 0.0}, "threshold_shift_V": -1.25, "largest_force_left_eV_per_angstrom": 0.154, "dopants": {"Be": {"effective_coordination_number": 2.93, "oxygen_bond_angstrom": 1.533, "share_of_its_oxygens_on_Si": 0.17, "share_of_its_oxygens_on_Hf": 0.83}, "Tc": {"effective_coordination_number": 3.99, "oxygen_bond_angstrom": 1.742, "share_of_its_oxygens_on_Si": 0.12, "share_of_its_oxygens_on_Hf": 0.46}}, "Si_O_Si_bridges": 46, "oxygens_on_one_Si": 4, "O_O_bonds": 1}, "structure_from_the_learned_potentials": {"cell_angstrom": [10.5, 10.5, 31.0], "elements": "O O O Si O Si Si Si O O O O O O Si O Si Si O O O O O O Si O Si O O Si Si Si O Si O O O Si Si O O O O O O O O Si O O O Si O Si O O O O O O Si O Si O Si O Si O Si O Si O O O O O O O Hf O O O O O O Hf Hf Hf O Hf O Hf O O Hf O O O O O O O O O O Hf O O Hf O O O O Hf O Hf Hf O O O O Hf O Hf O O Hf O O O Hf Hf O O Hf Hf Hf Hf O Hf Hf O O Hf O O O O O Tc Tc O Be Tc O O O O O O O O Tc O O Tc O O Tc O O Be O O O", "tags": "1010001111111110011110001100010101011111001110111010111000000010011100001121121121221222111112221212112112221122111122222121122111112122222122211111111111111111111111111111111", "positions_angstrom": [[6.819, 7.286, 10.986], [4.009, 0.845, 5.696], [1.894, 1.886, 12.638], [4.506, 9.771, 5.81], [3.148, 3.468, 6.163], [2.521, 4.906, 6.759], [3.422, 5.093, 9.728], [8.996, 2.07, 9.726], [2.036, 4.217, 14.346], [8.775, 5.204, 10.718], [9.287, 3.616, 12.796], [0.88, 9.316, 14.534], [2.484, 6.206, 10.395], [1.222, 9.681, 17.338], [5.366, 2.384, 12.163], [4.399, 2.02, 8.056], [7.486, 9.611, 6.002], [3.98, 2.191, 9.651], [5.324, 2.319, 10.547], [3.1, 0.991, 10.37], [7.705, 9.534, 12.083], [7.993, 0.663, 5.861], [10.472, 0.589, 6.245], [8.596, 8.468, 5.588], [7.345, 8.809, 10.678], [6.923, 5.395, 8.924], [9.773, 7.464, 6.144], [3.448, 8.718, 5.099], [9.188, 4.302, 8.273], [2.988, 0.824, 11.991], [3.411, 1.947, 6.758], [8.11, 4.501, 9.428], [0.634, 7.739, 5.254], [9.873, 4.233, 11.428], [2.069, 1.305, 7.416], [2.472, 9.868, 12.438], [10.332, 9.778, 12.237], [8.94, 0.095, 12.154], [1.171, 6.696, 11.175], [8.887, 0.815, 10.708], [2.666, 6.396, 6.051], [0.243, 10.16, 8.641], [8.685, 8.745, 9.754], [6.568, 5.612, 13.545], [0.564, 5.277, 11.689], [9.349, 5.873, 6.071], [6.168, 9.622, 9.849], [1.127, 9.115, 12.914], [0.489, 7.743, 10.135], [8.902, 1.745, 8.139], [3.101, 3.527, 9.99], [9.834, 4.478, 6.784], [4.859, 5.474, 10.388], [8.247, 2.624, 13.567], [10.218, 2.994, 10.385], [1.863, 9.152, 6.94], [10.144, 7.732, 7.72], [6.03, 9.548, 5.229], [9.42, 3.087, 5.979], [0.948, 4.583, 6.933], [9.185, 1.55, 6.539], [3.348, 5.159, 8.117], [6.066, 6.386, 9.86], [7.209, 9.273, 7.565], [2.166, 7.961, 5.825], [8.016, 3.176, 15.044], [10.146, 8.639, 9.073], [7.689, 3.019, 9.903], [1.078, 0.036, 7.301], [4.611, 9.432, 7.408], [5.838, 8.989, 8.363], [5.655, 7.423, 8.751], [0.668, 7.702, 22.267], [9.092, 9.616, 16.518], [1.724, 4.259, 25.848], [4.666, 4.808, 15.329], [3.975, 6.46, 13.22], [4.163, 0.75, 25.898], [7.58, 9.565, 18.364], [3.16, 0.744, 22.005], [1.76, 2.512, 23.892], [6.56, 10.103, 20.052], [1.723, 0.759, 25.845], [6.976, 7.753, 25.849], [7.249, 1.169, 17.754], [5.601, 4.253, 24.375], [0.353, 4.255, 24.373], [8.269, 6.002, 25.473], [6.13, 2.485, 20.379], [7.469, 2.456, 21.833], [3.207, 7.696, 21.912], [2.103, 5.985, 21.711], [0.614, 9.526, 20.421], [4.166, 4.252, 25.899], [5.601, 0.751, 24.376], [9.414, 0.755, 25.901], [2.826, 1.794, 15.378], [1.762, 9.503, 23.891], [9.239, 2.635, 20.718], [9.417, 4.254, 25.898], [4.446, 1.124, 12.653], [4.268, 7.901, 15.5], [9.732, 2.506, 24.083], [0.587, 0.831, 22.25], [6.192, 6.447, 16.827], [8.267, 9.502, 25.474], [9.737, 9.507, 24.085], [4.484, 2.502, 24.085], [7.281, 9.513, 21.856], [0.627, 4.179, 22.072], [7.011, 6.004, 23.89], [9.735, 6.004, 24.079], [5.927, 7.75, 21.997], [7.697, 6.25, 18.613], [6.32, 5.6, 20.07], [10.138, 7.635, 20.43], [8.266, 2.504, 25.476], [4.486, 9.501, 24.083], [7.012, 9.498, 23.892], [6.976, 4.256, 25.846], [1.725, 7.752, 25.842], [4.708, 0.82, 20.569], [1.762, 6.0, 23.886], [7.416, 5.963, 21.785], [5.361, 1.716, 15.808], [4.486, 6.001, 24.082], [0.35, 0.757, 24.375], [8.473, 7.893, 21.708], [8.551, 0.595, 21.826], [3.201, 4.225, 22.02], [2.144, 9.436, 21.784], [2.101, 2.509, 21.754], [9.417, 7.752, 25.895], [5.372, 3.435, 17.958], [0.353, 7.753, 24.37], [5.604, 7.751, 24.376], [3.017, 6.001, 25.471], [3.016, 2.503, 25.474], [4.166, 7.751, 25.899], [4.764, 4.157, 20.612], [3.017, 9.5, 25.473], [7.009, 2.502, 23.893], [6.973, 0.752, 25.846], [4.669, 7.654, 20.322], [3.974, 7.772, 18.16], [8.907, 8.021, 18.71], [3.789, 9.484, 20.326], [0.206, 2.282, 15.008], [6.403, 7.878, 18.943], [5.645, 1.823, 17.45], [10.117, 0.881, 20.55], [1.309, 7.562, 12.549], [8.185, 4.106, 16.153], [0.191, 9.01, 16.209], [1.008, 1.883, 20.051], [8.834, 1.095, 13.416], [4.571, 0.8, 18.371], [6.834, 2.481, 12.764], [8.783, 5.359, 16.982], [8.863, 5.878, 20.225], [4.546, 3.704, 12.682], [1.052, 6.363, 20.091], [5.166, 7.842, 16.905], [8.434, 4.283, 22.226], [3.733, 5.893, 20.226], [4.946, 5.183, 13.711], [9.18, 0.224, 19.248], [3.587, 2.518, 20.258], [1.736, 2.564, 14.364], [0.175, 7.357, 16.443], [5.926, 0.701, 22.278], [9.733, 3.96, 21.423], [7.846, 4.344, 17.675], [5.908, 4.322, 22.261], [6.178, 9.314, 16.808]]}, "structure_after_r2SCAN": {"cell_angstrom": [10.5, 10.5, 31.0], "elements": "O O O Si O Si Si Si O O O O O O Si O Si Si O O O O O O Si O Si O O Si Si Si O Si O O O Si Si O O O O O O O O Si O O O Si O Si O O O O O O Si O Si O Si O Si O Si O Si O O O O O O O Hf O O O O O O Hf Hf Hf O Hf O Hf O O Hf O O O O O O O O O O Hf O O Hf O O O O Hf O Hf Hf O O O O Hf O Hf O O Hf O O O Hf Hf O O Hf Hf Hf Hf O Hf Hf O O Hf O O O O O Tc Tc O Be Tc O O O O O O O O Tc O O Tc O O Tc O O Be O O O", "tags": "1010001111111110011110001100010101011111001110111010111000000010011100001121121121221222111112221212112112221122111122222121122111112122222122211111111111111111111111111111111", "positions_angstrom": [[6.832, 7.278, 10.986], [4.009, 0.845, 5.696], [2.088, 1.674, 12.678], [4.506, 9.771, 5.81], [3.148, 3.468, 6.163], [2.521, 4.906, 6.759], [3.446, 5.095, 9.724], [9.046, 2.033, 9.727], [2.009, 4.17, 14.173], [8.806, 5.148, 10.745], [9.42, 3.521, 12.765], [1.4, 9.343, 14.418], [2.527, 6.241, 10.343], [2.024, 9.355, 17.206], [5.468, 2.304, 12.164], [4.399, 2.02, 8.056], [7.486, 9.611, 6.002], [4.026, 2.224, 9.648], [5.363, 2.394, 10.546], [3.195, 0.978, 10.303], [7.801, 9.493, 12.066], [7.993, 0.663, 5.861], [10.472, 0.589, 6.245], [8.596, 8.468, 5.588], [7.372, 8.793, 10.675], [6.948, 5.384, 8.953], [9.773, 7.464, 6.144], [3.448, 8.718, 5.099], [9.188, 4.302, 8.273], [3.161, 0.682, 11.902], [3.411, 1.947, 6.758], [8.127, 4.473, 9.45], [0.634, 7.739, 5.254], [9.944, 4.18, 11.398], [2.069, 1.305, 7.416], [2.63, 9.689, 12.13], [10.46, 9.722, 12.247], [9.062, 0.022, 12.136], [1.204, 6.668, 11.133], [8.996, 0.765, 10.696], [2.666, 6.396, 6.051], [0.243, 10.16, 8.641], [8.692, 8.717, 9.727], [6.515, 5.447, 13.569], [0.637, 5.223, 11.596], [9.349, 5.873, 6.071], [6.19, 9.614, 9.851], [1.31, 9.055, 12.81], [0.51, 7.736, 10.119], [8.902, 1.745, 8.139], [3.113, 3.534, 9.994], [9.834, 4.478, 6.784], [4.881, 5.459, 10.388], [8.368, 2.532, 13.528], [10.279, 2.965, 10.328], [1.863, 9.152, 6.94], [10.144, 7.732, 7.72], [6.03, 9.548, 5.229], [9.42, 3.087, 5.979], [0.948, 4.583, 6.933], [9.185, 1.55, 6.539], [3.348, 5.159, 8.117], [6.079, 6.385, 9.864], [7.209, 9.273, 7.565], [2.166, 7.961, 5.825], [8.212, 3.035, 15.018], [10.159, 8.634, 9.072], [7.738, 2.98, 9.921], [1.078, 0.036, 7.301], [4.611, 9.432, 7.408], [5.838, 8.989, 8.363], [5.655, 7.423, 8.751], [1.734, 7.083, 22.173], [9.833, 9.166, 16.448], [2.836, 3.624, 25.76], [4.612, 4.738, 15.424], [3.907, 6.287, 13.22], [5.275, 0.115, 25.81], [8.55, 9.047, 18.266], [4.278, 0.095, 21.973], [2.871, 1.877, 23.803], [7.614, 9.529, 19.985], [2.835, 0.124, 25.756], [8.087, 7.118, 25.761], [8.109, 0.696, 17.585], [6.712, 3.618, 24.287], [1.464, 3.62, 24.284], [9.38, 5.367, 25.384], [7.228, 1.856, 20.3], [8.559, 1.831, 21.745], [4.251, 7.061, 21.798], [3.144, 5.335, 21.599], [1.705, 8.866, 20.264], [5.277, 3.617, 25.811], [6.712, 0.116, 24.288], [10.525, 0.12, 25.812], [3.275, 2.015, 15.292], [2.873, 8.868, 23.802], [10.352, 2.008, 20.646], [10.528, 3.619, 25.81], [4.634, 0.947, 12.54], [5.256, 7.418, 15.388], [10.844, 1.872, 23.994], [1.711, 0.18, 22.168], [7.17, 5.901, 16.676], [9.379, 8.867, 25.386], [10.849, 8.872, 23.997], [5.596, 1.867, 23.997], [8.365, 8.898, 21.78], [1.704, 3.538, 22.021], [8.122, 5.369, 23.801], [10.847, 5.369, 23.991], [6.99, 7.133, 21.923], [8.679, 5.752, 18.54], [7.29, 5.114, 19.996], [11.188, 7.049, 20.35], [9.378, 1.869, 25.387], [5.597, 8.866, 23.994], [8.123, 8.863, 23.804], [8.087, 3.621, 25.757], [2.837, 7.118, 25.754], [5.78, 0.181, 20.538], [2.873, 5.366, 23.798], [8.467, 5.352, 21.693], [6.01, 1.327, 15.823], [5.597, 5.366, 23.994], [1.461, 0.122, 24.287], [9.546, 7.282, 21.656], [9.617, -0.042, 21.762], [4.268, 3.595, 21.913], [3.19, 8.835, 21.668], [3.17, 1.829, 21.661], [10.529, 7.117, 25.807], [6.248, 2.942, 18.068], [1.464, 7.118, 24.282], [6.715, 7.116, 24.287], [4.128, 5.366, 25.383], [4.127, 1.868, 25.386], [5.277, 7.116, 25.811], [5.813, 3.533, 20.502], [4.128, 8.865, 25.385], [8.121, 1.867, 23.804], [8.084, 0.117, 25.757], [5.702, 6.99, 20.258], [4.956, 7.152, 18.057], [9.892, 7.513, 18.619], [4.866, 8.858, 20.245], [0.557, 2.05, 15.121], [7.371, 7.347, 18.786], [6.498, 1.359, 17.422], [11.159, 0.257, 20.404], [1.347, 7.48, 12.524], [8.777, 3.79, 16.128], [0.971, 8.693, 16.092], [2.196, 1.147, 19.994], [8.956, 1.017, 13.389], [5.521, 0.251, 18.326], [6.949, 2.436, 12.723], [9.707, 4.817, 16.897], [9.837, 5.347, 20.098], [4.572, 3.517, 12.821], [2.026, 5.699, 20.015], [6.138, 7.297, 16.806], [9.518, 3.678, 22.107], [4.73, 5.253, 20.112], [4.894, 5.058, 13.798], [10.177, -0.309, 19.096], [4.686, 1.865, 20.218], [1.983, 2.498, 14.345], [1.082, 7.024, 16.083], [7.02, 0.08, 22.21], [10.828, 3.298, 21.38], [8.813, 3.822, 17.679], [6.993, 3.706, 22.15], [7.084, 8.805, 16.747]]}, "run_times": ["melt and quench of 2 cells with the learned potential PET-MAD, 64 runs (175 atoms): 2,237 to 7,540 s each on 4 vCPUs (AMD EPYC, Intel Xeon).", "r²SCAN relaxation, 126 runs (175 atoms): 213 to 1,659 s each on 16 vCPUs (AMD EPYC, Intel Xeon).", "HSE06 single point, 3 runs (175 atoms): 982 to 1,616 s each on 16 vCPUs (AMD EPYC, Intel Xeon)."]}